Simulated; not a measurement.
{"formula": "Fr3MnCl5", "space_group": "I4/mcm", "property": "relaxed structure and formation energy", "method": {"name": "r²SCAN+U+rVV10 (U = 1.7 eV on Mn)", "program": "dft", "known_error": "On oxides and halides with a U in our tests, it missed measured formation enthalpies by 0.03 eV per atom and volumes by 2% on average."}, "notes": ["DFT took every step of the relaxation. No distortion of lower symmetry was looked for, except any that an order of spins or orbitals brings, so the crystal may be unstable against one.", "The values with spin–orbit coupling rest on a further run, with no atom moved and the spins started along c. All the others leave it out.", "The hull is built from a list of measured and predicted phases of these elements, in the same method. Most of those were relaxed by a learned potential and then loosely by DFT, which in a few left the potential's cell as it was.", "The energies of the metals with a U, and of O₂, F₂ and Cl₂, each have a shift that is fitted to measured formation enthalpies.", "A label such as Fr1 counts that element's sites, in the structure's order.", "The formation energy is relative to bcc Fr (a calculated form, as the solid has never been made), Mn's fitted energy and Cl₂'s fitted energy.", "Our list of phases has no other structure of this formula, so none was compared.", "Nearly all the compounds of Fr from which the hull is built are copies of like elements' compounds, so a missing competing phase is likelier than usual.", "Francium has no stable isotope, so this crystal is radioactive.", "In our tests on five chlorides and bromides, the gap in r²SCAN with a U was up to 1.5 eV too narrow.", "r²SCAN+U+rVV10 can choose the wrong magnetic order, or give one to a crystal that really has none."], "caution": "Some of these results are doubtful; see the notes after them.", "structure": {"cell": {"a": 9.26, "c": 14.93}, "sites": [["Fr", "4a", 0, 0, 0.25], ["Fr", "8h", 0.16, 0.66, 0], ["Mn", "4b", 0, 0.5, 0.25], ["Cl", "4c", 0, 0, 0], ["Cl", "16l", 0.1454, 0.6454, 0.3428]], "relaxed_in": "r²SCAN+U+rVV10 (U = 1.7 eV on Mn)", "before_relaxation": {"source": "a guess, made by putting other elements into another crystal's structure, with its cell estimated from like compounds, by learned potentials and a fit to DFT's volumes", "space_group": "I4/mcm", "cell": {"a": 9.443, "c": 15.098}, "sites": [["Fr", "4a", 0, 0, 0.25], ["Fr", "8h", 0.1604, 0.6604, 0], ["Mn", "4b", 0, 0.5, 0.25], ["Cl", "4c", 0, 0, 0], ["Cl", "16l", 0.1433, 0.6433, 0.3441]]}}, "values": {"formation_energy_eV_per_atom": -2.053, "energy_above_hull_meV_per_atom": 17, "band_gap_eV": 4.49, "gap_is_direct": true, "least_direct_gap_eV": 4.49, "density_g_per_cm3": 4.68, "volume_Å3_per_atom": 35.56, "magnetic_order": "ferromagnetic", "kind_of_order_is_decided_in_this_method": false, "net_moment_μB_per_formula_unit": 5.0, "formation_energy_with_spin_orbit_eV_per_atom": -2.053, "band_gap_with_spin_orbit_eV": 4.42, "dimensions_of_bonding": 3, "is_polar": false, "nearest_neighbours_Å": {"Mn–Cl": 2.36, "Fr–Cl": 3.46}, "neighbours": {"Fr1": "10 Cl (2 at 3.73 and 8 at 3.81 Å)", "Fr2": "8 Cl (2 at 3.46, 2 at 3.48 and 4 at 3.68 Å)", "Mn": "4 Cl at 2.36 Å [MnCl₄ tetrahedron]", "Cl1": "6 Fr (4 at 3.48 and 2 at 3.73 Å)", "Cl2": "1 Mn at 2.36 Å and 5 Fr (1 at 3.46, 2 at 3.68 and 2 at 3.81 Å)"}, "lowest_mixture_of_other_formulas": [{"formula": "FrMnCl3", "space_group": "R-3m", "share_of_atoms": 0.556, "formation_energy_eV_per_atom": -1.957, "structure_is_by_analogy": true}, {"formula": "FrCl", "space_group": "Pm-3m", "share_of_atoms": 0.444, "formation_energy_eV_per_atom": -2.21, "structure_is_by_analogy": true}], "energy_above_that_mixture_meV_per_atom": 17}, "notes_on_the_results": {"notes": ["The lowest orders that were compared lie within 1 meV per magnetic atom of each other, so in this method the crystal would order only below about 10 K, if at all, unless other pairs of spins couple more strongly.", "The relaxed crystal is itself among the listed phases, one built by analogy with a form of Cs₃MnCl₅.", "The magnetic order is undecided, since the lowest states are too close to rank with confidence.", "The gap depends on the order: in r²SCAN+U+rVV10 and on the same k-points, another state, with opposed spins and no net moment, has a gap that is 0.16 eV wider.", "Occupations of the d shells' natural orbitals, out of 1 for each spin, with U = 1.7 eV on Mn: Mn, majority 1.00 × 2, 0.99 × 3 and minority 0.08 × 2, 0.07, 0.04 × 2.", "The band gap is direct, at Γ. Both edges of the gap belong to the majority spin."]}, "run_times": {"relaxation_and_ground_state": ["r²SCAN+U+rVV10 single point, 4 runs (18 atoms, spin-polarised): from 96 s (16 k-points, light settings) to 3.5 min (16 k-points) on 4 vCPUs (Intel Xeon), summing to 8.8 min.", "r²SCAN+U+rVV10 single point, 5 runs (36 atoms, spin-polarised, light settings): from 44 s (8 k-points) to 2.5 min (16 k-points) on 16 vCPUs (Intel Xeon), summing to 6.2 min.", "r²SCAN+U+rVV10 relaxation, 3 runs (18 atoms, spin-polarised): from 1.8 min (75 k-points, 2 steps) to 3.8 min (16 k-points, 8 steps) on 16 vCPUs (Intel Xeon), summing to 7.5 min.", "r²SCAN+U+rVV10 single point with band energies, 3 runs (18 atoms, spin-polarised): from 60 s (16 k-points, bands at 11 k-points) to 1.9 min (75 k-points, bands at 3 k-points) on 16 vCPUs (Intel Xeon), summing to 4.4 min.", "r²SCAN+U+rVV10+SOC single point with band energies (18 atoms, 16 k-points, bands at 11 k-points): 6.2 min on 16 vCPUs (Intel Xeon).", "Together these used 7.1 vCPU-hours."]}}